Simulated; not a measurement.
{"formula": "HoTiGe", "space_group": "P4/nmm", "property": "optical response and colour of a metal", "method": {"name": "r²SCAN", "program": "our DFT code", "known_error": "In our tests on 21 metals, its reflectance near 633 nm missed the measured one by 4 percentage points in the median, but by 19 to 28 in copper, TiN and AuAl₂, and in an earlier test by 38 in VN."}, "notes": ["The spectrum is that of independent particles, without local fields or spin–orbit coupling. The free electrons' damping isn't calculated, but taken as 0.1 eV. The transitions between bands are smeared by 0.1 eV, and their lifetimes, which would smooth peaks and dips, are left out.", "A reflectance is a flat surface's at normal incidence, and the colour is that of its mirror reflection in daylight. They and ε are means over polarisations. The film is free-standing and has that mean ε, and the sunlight is AM1.5G. The sphere is far smaller than the wavelength, and a value for a range is a mean over photon energy. The dip is the lowest clear local minimum from 390 to 750 nm, and its place is only rough.", "These are the figures of the magnetic order that is given, and can change much with that order. The plasma energy and colour can be far off if the moments are false. The 4f electrons of Ho are held in the core, so every transition from or to them is missing.", "The lowest plasmon is taken as the first energy at which ε₁ rises through zero with an ε₂ under 2, or under 5 if that zero is sharp. The strongest peak of energy loss can lie far higher. Over 8 eV ε₁ often grazes zero, so the plasmon can be many eV wide, and another zero could have counted. Its energy hasn't been tested against measurement.", "The remaining notes are on the crystal's structure and ground state.", "Ho is calculated as trivalent, with its 4f electrons held in the core, so their moment and levels are left out. Its PAW file is pslibrary's, regenerated with an added f projector that was set by agreement with VASP.", "r²SCAN can give a metal moments that are too large, or that the real one lacks, and can choose the wrong order."], "caution": "The crystal's structure or ground state is in some doubt; see the notes after the results.", "structure": {"origin_choice": 2, "cell": {"a": 4.024, "c": 7.67}, "sites": [["Ho", "2c", 0.25, 0.25, 0.3476], ["Ti", "2a", 0.75, 0.25, 0], ["Ge", "2c", 0.25, 0.25, 0.7555]], "relaxed_in": "r²SCAN", "starting_structure": "a measured one from the Crystallography Open Database"}, "values": {"unscreened_plasma_energy_of_free_electrons_eV": 2.82, "least_unscreened_plasma_energy_over_polarisations_eV": 1.67, "polarisation_of_plasmon_and_onset": "across c", "lowest_plasmon_eV": 15.82, "interband_onset_eV": null, "reflectance_percent": {"450 nm": 53, "550 nm": 46, "633 nm": 46, "650 nm": 45}, "permittivity_at_633_nm": {"ε1": 11, "ε2": 18}, "dip_in_reflectance": {"wavelength_nm": 720, "reflectance_percent": 41}, "interband_ε2": {"0.5 eV": 17, "0.75 eV": 16, "1 eV": 17, "1.25 eV": 22, "1.5 eV": 18, "2 eV": 18, "3 eV": 12, "5 eV": 8.0}, "colour_CIELAB": {"L*": 74, "a*": 2, "b*": -5, "C*": 5}, "sunlight_absorbed_by_an_opaque_piece_percent": 52, "daylight_through_a_10_nm_film_percent": 25, "width_of_hyperbolic_range_eV": 0.0, "absorption_of_a_small_sphere_in_water_um2_per_um3": {"400 to 700 nm": 14, "700 to 1350 nm": 5.5}, "mean_interband_ε2_from_800_to_2500_nm": 18}, "ground_state": {"method": "r²SCAN", "program": "our DFT code", "energy_above_hull_meV_per_atom": 0, "magnetic_order_without_4f_moments": "ferromagnetic"}, "notes_on_the_results": {"notes": ["The free electrons' plasma energy is 2.82 eV (3.2 across c and 1.7 along c). The plasmon is given for light polarised across c, where the crystal conducts best. That polarisation's ε₁ first rises through zero at 0.64 eV, but with an ε₂ of 20 that is too damped to count as a plasmon. The lowest zero that is sharp, or has little loss, is the plasmon at 15.82 eV.", "Up to 8 eV, the mean ε₂ of the transitions between bands has local peaks of 22 at 1.3 eV, 20 at 2.6 eV and 10 at 7.0 eV. For light polarised across c, the ε₂ of the transitions between bands is already over 1 at 0.3 eV, the lowest energy that is looked at, so no onset is given. A clear window, in which it stays under 1 just above the plasmon, is looked for only where the plasmon lies under 5 eV.", "At 633 nm, depending on the polarisation, it reflects 47% across c and 44% along c, a contrast of 3 points.", "Between 0.5 and 5 eV, a small sphere of it in water absorbs with its most prominent peak at 1.64 eV, where its cross-section for each volume is 8.7 μm² per μm³ and ε is 1.8 + 14i for the polarisation that absorbs most. By 5 eV that cross-section has risen further, to 50. The sphere's plasmon needs ε₁ near −3.5 and a small ε₂.", "From 2.85 eV to 3.31 eV, ε₁ is negative for one polarisation and positive for another, and that is the widest of several such stretches. But to count as hyperbolic it has to be larger in size than ε₂ in both, and no such range is 0.05 eV wide. Within that stretch it comes nearest at 3.22 eV, where ε is −1.1 + 9.7i across c and 1.1 + 9.0i along c.", "The remaining notes are on the crystal's structure and ground state.", "Learned potentials relaxed some other structures of this formula and put them higher, and DFT didn't calculate them, so one may still be lower.", "A non-collinear magnetic order, of which none was calculated, is likely to be lower."]}, "run_times": {"this_property": ["Our DFT code, r²SCAN single point with independent-particle optics (6 atoms, 720 k-points, 56 empty bands, spin-polarised): 11 min on 4 vCPUs (AMD EPYC)."]}}